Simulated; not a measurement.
{"formula": "CrNi5Pt2", "space_group": "Pbam", "property": "a calculation that gave no result", "of": {"calculation": "magnetocrystalline anisotropy", "settings": {"functional": "r2SCAN", "self-consistent": false}}, "method": {"name": "magnetocrystalline anisotropy, for the crystal as relaxed in r²SCAN", "program": "dft"}, "notes": ["The remaining notes are on the crystal's structure and ground state.", "r²SCAN puts the magnetic metals Cr, Fe and Co too low in energy beside many of their compounds, so one that has been made can seem unstable, most of all where that element is among its competing phases.", "r²SCAN can give a metal moments that are too large, or that the real one lacks, and can choose the wrong order."], "caution": "The crystal's structure or ground state is in some doubt; see the notes after the results.", "structure": {"cell": {"a": 5.163, "b": 10.313, "c": 3.651}, "sites": [["Cr", "2a", 0, 0, 0], ["Ni", "2c", 0, 0.5, 0], ["Ni", "4g", -0.0062, 0.2505, 0], ["Ni", "4h", 0.2506, 0.6273, 0.5], ["Pt", "4h", 0.2446, 0.3749, 0.5]], "relaxed_in": "r²SCAN", "starting_structure": "a calculated one from the Alexandria database"}, "ground_state": {"method": "r²SCAN", "program": "dft", "energy_above_hull_meV_per_atom": 57, "magnetic_order": "ferrimagnetic", "kind_of_order_is_decided_in_this_method": false}, "notes_on_the_results": {"notes": ["The anisotropy is not settled, since the spins' response to spin–orbit coupling comes out unstable. An unstable response may be the method's fault, or the calculated collinear order may be no minimum.", "The remaining notes are on the crystal's structure and ground state.", "The magnetic order is undecided, since the lowest states are too close to rank with confidence."]}, "run_times": {"this_calculation": ["r²SCAN single point with force-theorem magnetic anisotropy (16 atoms, 216 k-points, spin-polarised): 2.9 min on 16 vCPUs (Intel Xeon).", "pymatgen, Ewald sums of magnetic dipoles: 1 s on 4 vCPUs (AMD EPYC).", "r²SCAN single point with force-theorem magnetic anisotropy, stopped by an error, 3 runs (16 atoms, 216 k-points, 1,728-point k-mesh for the non-self-consistent bands, spin-polarised): 4.8 to 15 min each on 16 vCPUs (Intel Xeon), summing to 27 min.", "Together these used 7.8 vCPU-hours."]}}